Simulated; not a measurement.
{"what": "Modifying a surface, as before an etch: added F, on bare Ru(0001)", "coverage": "3 F atoms in the cell, which is 4.0 per nm², or 1/4 for each (1×1) cell of the unreconstructed face", "series": "The coverage changes, through 1, 3, 4, 6, 9, 12 and 18 in the cell.", "method": "Plane-wave PAW DFT in our DFT code, with a smooth cutoff centred on 570 eV, a shifted 4×4 mesh, a dipole correction, and Gaussian smearing of 0.2 eV, extrapolated to zero. Slabs and gases were relaxed in r²SCAN+rVV10. RPBE and rev-vdW-DF2 are single points on the r²SCAN+rVV10 structures and lattice, and of those only rev-vdW-DF2 has dispersion. The cell keeps the untreated lattice, so a modified layer can be strained. Energies have no zero-point, thermal or spin–orbit terms, and none is a barrier. Each slab's energy had a search for lower electronic states, spin-polarised ones included. Each gas is the lowest of a few shapes, in each functional's own lowest spin, which needn't be the measured ground state.", "starting_surface": "Ru₆₀, over 75.6 Å². The slab was cut from the bulk crystal, with 5 atomic layers. The lowest 2 are held at the bulk's places.", "search": "Basin hopping with short anneals, on the learned potentials PET-MAD-XS and PET-MAD-S (1.6), which have no spin, tried 8,157 structures, with the added atoms on the surface, in its bonds and beneath it. The lowest structures with other added elements were also tried here, first on a learned potential. The surface's own atoms could move, but none was added or lost. A structure didn't count if a molecule had come off, if two like added atoms had bonded, if one lay among the held atoms, or if it stood over 6 Å above the starting top. DFT calculated 16 of them and relaxed 10, with PET-MAD-S choosing the optimiser's steps. DFT ranked them without spin, apart from the few that had a search for lower states. The lowest in this cell needn't be the real surface's form, nor one that it can reach.", "known_errors": "This kind's check against measurements passed for structures, and missed for energies and levels. In r²SCAN+rVV10, 25 bond lengths of adatoms on metals, Si and Ge were off by a mean 1.3% (0.03 Å), and the commonest site was right in all 30 layers, though for I on Ni(100) the lowest structure was a rebuilt one, and not the measured overlayer. It overbound H, O, Cl and I on metals by a mean 12% of the bond to the free atom (0.41 eV in 14 cases, against a mark of 8%), and by 28% in the four with a halogen. On those 14, rev-vdW-DF2 erred by 12% and RPBE by 5%. They take the lowest calculated coverage, which can be below the measured one. In r²SCAN+rVV10, eight changes of a work function, ionisation energy or electron affinity were off by a mean 38% (0.51 eV, against a mark of 25%), and 11 of 12 measured signs were right. The largest error was 87% (2.6 eV), for O on diamond, where the search found a rebuilt layer that the real surface needn't have. Against nine measured enthalpies of reactions among main-group gases, the bare electronic energies were off by a mean 2% (0.16 eV) in r²SCAN+rVV10, 8% in RPBE, 5% in rev-vdW-DF2 and 2% in HSE06. Against four of tungsten's fluorides, which also lack spin–orbit coupling, r²SCAN+rVV10 overbound by a mean 7% (0.9 eV). Removal energies haven't been checked against measurements, and aren't etch rates. They can jump by several eV between coverages, with how well the hole heals. Of about 1,600 whose remaining atoms another calculation also reached, a fifth were over 10% lower with the rest in its lowest known form. RPBE's removal energies can be far below the others'. In one test each on Si, TiN and HfO₂, relaxing the slabs in RPBE at its own volume raised them by 1, 5 and 19% (up to 0.65 eV), which closed under a fifth of that difference. A second search, twice as hard and from another seed, ended over 0.05 eV a cell above or below the first in 3 of 78 plain overlayers, and in 33 of 76 rebuilt layers. Those 33 differed by a median 3% of the mean reaction energy (0.04 eV), and four by over 10%. On the same structures and one k-point, VASP differed from our DFT code by a mean 0.7% in both 173 reaction energies (0.01 eV) and 100 removal energies (0.03 eV). We relaxed two coverages of N on this face again in r²SCAN+rVV10, on a slab with two more free layers. That raised their mean energies from N₂ by 7 and 18% (0.10 and 0.03 eV), and moved their changes of the work function by under 10%.", "lowest_structure_in_r²SCAN+rVV10": "The added atoms lie on the surface, and break none of its back bonds.", "reaction_energies_eV (negative is downhill)": [{"reaction": "1/2 F₂(g) → F(surface)", "mean_from_the_starting_surface": {"r²SCAN+rVV10": -3.35, "RPBE": -2.74, "rev-vdW-DF2": -3.09}, "methods_on_its_sign": "they agree", "mean_from_1_to_3_in_the_cell": {"r²SCAN+rVV10": -3.35, "RPBE": -2.73, "rev-vdW-DF2": -3.09}}, {"reaction": "F(g) → F(surface)", "mean_from_the_starting_surface": {"r²SCAN+rVV10": -4.21, "RPBE": -3.71, "rev-vdW-DF2": -4.27}, "methods_on_its_sign": "they agree"}, {"reaction": "HF(g) → F(surface) + 1/2 H₂(g)", "mean_from_the_starting_surface": {"r²SCAN+rVV10": -0.54, "RPBE": -0.04, "rev-vdW-DF2": -0.38}, "methods_on_its_sign": "they agree"}], "taking_off_an_atom": {"about": "The energy to take one atom of the surface into the gas, alone or with ligands from within 5 Å. PET-MAD-S ranked up to 12 unlike atoms that have enough within that reach, mostly with only their own and the nearest others, and DFT relaxed what the easiest of those left behind. That had no further search, so each value is an upper bound on its reaction's energy in this cell. A lone atom was taken from a modified site. Bonds and moves are net changes, since a like atom can drop into the hole. Only these products were tried.", "from_this_surface": [{"leaves_as": "Ru(g)", "its_unpaired_electrons_in_r²SCAN+rVV10": 4, "energy_eV": {"r²SCAN+rVV10": 7.8, "RPBE": 6.8, "rev-vdW-DF2": 8.2}, "methods_on_the_sign": "they agree", "bonds_cut": {"Ru–Ru": 9, "Ru–F": 1}, "net_bonds_gained_by_the_rest": {"Ru–F": -1}, "atoms_tried": 2, "largest_move_of_the_rest_Å": 1.46}], "from_the_starting_surface": [{"leaves_as": "Ru(g)", "its_unpaired_electrons_in_r²SCAN+rVV10": 4, "energy_eV": {"r²SCAN+rVV10": 8.33, "RPBE": 7.4, "rev-vdW-DF2": 8.71}, "methods_on_the_sign": "they agree", "bonds_cut": {"Ru–Ru": 9}, "atoms_tried": 1, "largest_move_of_the_rest_Å": 0.05}]}, "the_modified_layer": {"about": "All in r²SCAN+rVV10, as means over each group. For the surface's own atoms, two numbers are the values before and after the modification. Bonds are judged by distance. A back bond joins two of the starting surface's atoms, other than H and terminal groups, and counts as broken once it's 25% longer or another atom has gone into it. ICOHP (more negative for a stronger covalent bond, and not a bond energy) and the bond order ICOBI come from our DFT code's own, still provisional projection, and compare only between bonds of the same elements. Bader's charges are left out where their basins are in doubt. Löwdin's depend on the projection, and show only trends.", "added_atoms": [{"atoms": "3 F, bonded to 3 Ru, in an fcc hollow", "height_over_those_Å": 1.63, "Bader_charge_e": -0.67, "Löwdin_charge_e": -0.54, "F–Ru": {"length_Å": 2.245, "ICOHP_eV": -1.37, "ICOBI": 0.16}}], "lowest_and_highest_added_atom_over_the_starting_top_Å": [1.63, 1.63], "mean_distance_to_the_nearest_like_added_atom_Å": {"F": 4.67}, "the_surface's_atoms": [{"atoms": "9 Ru, bonded to 1 F of the added atoms", "rise_Å": 0.0, "Bader_charge_e": [-0.06, 0.16], "change_of_Löwdin_charge_e": 0.16, "back_bonds_an_atom": {"before": 9.0, "kept": 9.0}, "kept_back_bonds": {"to": "Ru", "length_Å": [2.656, 2.657], "ICOHP_eV": [-1.57, -1.5], "ICOBI": [0.358, 0.341]}}], "broken_back_bonds_in_the_cell": 0}, "levels_eV": {"work_function_before_and_after": {"r²SCAN+rVV10": [5.08, 5.64], "RPBE": [4.8, 5.33], "rev-vdW-DF2": [5.23, 5.75]}, "its_change": {"r²SCAN+rVV10": 0.56, "RPBE": 0.53, "rev-vdW-DF2": 0.52}}, "other_structures": {"others_that_r²SCAN+rVV10_relaxed_to_within_0.01_to_0.2_eV_a_cell": 7, "some_with_other_sites_or_bonds (which needn't be the next lowest)": [{"r²SCAN+rVV10_energy_above_this_one_eV_a_cell": 0.15, "added_atoms": "2 F bonded to 3 Ru, in an hcp hollow; 1 F bonded to 3 Ru, in an fcc hollow. Broken bonds of the surface's own: 0."}]}, "structure": {"about": "Relaxed in r²SCAN+rVV10, in Cartesian Å, and without its 36 deepest atoms.", "cell": [[9.343, 0.0, 0.0], [-4.671, 8.091, 0.0], [0.0, 0.0, 28.0]], "added": ["F 2.32 4.02 12.08", "F 6.99 4.07 12.08", "F 0.02 8.09 12.08"], "others": ["Ru -1.56 8.09 10.45", "Ru 7.79 2.69 10.45", "Ru 3.12 5.40 10.45", "Ru 7.80 0.00 10.44", "Ru -3.90 6.76 10.44", "Ru 0.77 1.33 10.44", "Ru 5.45 1.32 10.44", "Ru 0.78 6.77 10.44", "Ru 5.48 4.06 10.44", "Ru -1.58 5.38 10.44", "Ru 0.81 4.03 10.44", "Ru 3.09 2.72 10.44", "Ru 1.55 0.00 8.41", "Ru 3.89 6.75 8.41", "Ru -0.78 1.35 8.41", "Ru 3.89 1.35 8.40", "Ru -0.78 6.74 8.40", "Ru -0.77 4.04 8.40", "Ru 6.23 2.69 8.40", "Ru 1.56 5.40 8.40", "Ru 3.90 4.05 8.40", "Ru 1.55 2.69 8.39", "Ru -3.12 5.40 8.39", "Ru 6.23 0.00 8.39"]}, "run_times": ["r²SCAN+rVV10 relaxation of the starting surface in our DFT code, with other functionals' single points (60 atoms): 1,466 s on 16 vCPUs (AMD EPYC).", "r²SCAN+rVV10 relaxations of a gas in our DFT code, with other functionals' single points, 5 runs (1 to 2 atoms): 29 to 1,851 s each on 8 vCPUs (AMD EPYC).", "relaxations with the treatment undone, on the learned potential PET-MAD-S (1.6): 15 s on 32 vCPUs (Intel Xeon).", "r²SCAN+rVV10 relaxations of the surfaces that products leave behind, in our DFT code, with other functionals' single points, 2 runs (59 to 62 atoms): 719 to 999 s each on 32 vCPUs (AMD EPYC).", "basin hopping on the learned potentials PET-MAD-XS and PET-MAD-S (1.6), 2 runs (63 atoms): 514 to 723 s each on 16 vCPUs (AMD EPYC).", "r²SCAN+rVV10 relaxations of a coverage's candidates in our DFT code, with other functionals' single points (63 atoms): 6,927 s on 32 vCPUs (Intel Xeon).", "relaxations with a learned potential, and not DFT (63 atoms): 2 s on one shared H100."]}